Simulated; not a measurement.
{"formula": "MoSAt", "space_group": "F-43m", "property": "relaxed structure and formation energy", "method": {"name": "r²SCAN+rVV10", "program": "our DFT code", "known_error": "On compounds with a large volume per atom in our tests, it missed measured formation enthalpies by 0.06 eV per atom and volumes by 1.7% on average."}, "notes": ["A learned potential took the relaxation's first steps, and DFT finished it. No distortion of lower symmetry was looked for, except any that an order of spins or orbitals brings, so the crystal may be unstable against one.", "The values with spin–orbit coupling rest on a further run, with no atom moved. All the others leave it out. In our tests on six compounds, our DFT code and VASP differed by 0.01 eV per atom on average in the coupling's effect on the formation energy.", "The hull is built from a list of measured and predicted phases of these elements, in the same method. Most of those were relaxed by a learned potential and then loosely by DFT, which in a few left the potential's cell as it was.", "Our list of phases has no other structure of this formula, so none was compared.", "Nearly all the compounds of At from which the hull is built are copies of like elements' compounds, so a missing competing phase is likelier than usual.", "Spin–orbit coupling, left out unless a result names it, is strong in At. In our r²SCAN tests it raised four astatides' formation energies by 0.2 eV per At atom, lowered KAtF₄'s by as much, and narrowed the astatides' gaps by up to 0.9 eV.", "Astatine has no stable isotope, so this crystal is radioactive.", "Its two gaps alone don't show whether spin–orbit coupling has inverted the bands.", "With spin–orbit coupling a gap in r²SCAN+rVV10 is usually too narrow, unless the bands are inverted, so it needn't be nearer the real one than the gap without."], "caution": "Some of these results are doubtful; see the notes after them.", "structure": {"cell": {"a": 10.597}, "sites": [["Mo", "16e", 0.0923, 0.0923, 0.0923], ["S", "16e", 0.8747, 0.8747, 0.8747], ["At", "16e", 0.3753, 0.3753, 0.3753]], "relaxed_in": "r²SCAN+rVV10", "before_relaxation": {"source": "a guess, made by putting other elements into another crystal's structure, with its cell estimated from like compounds, by learned potentials and a fit to DFT's volumes", "space_group": "F-43m", "cell": {"a": 10.704}, "sites": [["Mo", "16e", 0.0919, 0.0919, 0.0919], ["S", "16e", 0.8754, 0.8754, 0.8754], ["At", "16e", 0.3752, 0.3752, 0.3752]]}}, "values": {"formation_energy_eV_per_atom": -0.613, "energy_above_hull_meV_per_atom": 0, "band_gap_eV": 0.71, "gap_is_direct": false, "least_direct_gap_eV": 1.02, "density_g_per_cm3": 7.55, "volume_Å3_per_atom": 24.79, "magnetic_order": "none", "formation_energy_with_spin_orbit_eV_per_atom": -0.554, "band_gap_with_spin_orbit_eV": 0.36, "least_direct_gap_with_spin_orbit_eV": 0.97, "dimensions_of_bonding": 3, "is_polar": false, "nearest_neighbours_Å": {"Mo–S": 2.36, "Mo–At": 3.04}, "neighbours": {"Mo": "3 S at 2.36 Å, 3 Mo at 2.77 Å and 3 At at 3.04 Å [MoS₃At₃ octahedron, angles 76 to 106°]", "S": "3 Mo at 2.36 Å", "At": "3 Mo at 3.04 Å"}, "lowest_mixture_of_other_formulas": [{"formula": "MoAt2", "space_group": "Cmce", "share_of_atoms": 0.5, "formation_energy_eV_per_atom": -0.214, "structure_is_by_analogy": true}, {"formula": "MoS2", "space_group": "P6_3/mmc", "share_of_atoms": 0.5, "formation_energy_eV_per_atom": -0.991, "structure_is_from": "the Materials Project"}], "energy_above_that_mixture_meV_per_atom": -10}, "notes_on_the_results": {"notes": ["Through its 3 S, Mo shares edges with 3 Mo. That count leaves out At.", "The formation energy is relative to bcc Mo, orthorhombic S₈ and solid At₂ (a calculated form, as the solid has never been made).", "The relaxed crystal is itself among the listed phases, one built by analogy with a form of MoSI.", "No moments survive from a start with parallel spins.", "The band gap is indirect, from Γ to X. The least direct gap lies at X.", "At its size, the gap in r²SCAN+rVV10 is typically 20 to 40% too narrow, by our tests, and can be under half the real one."]}, "run_times": {"relaxation_and_ground_state": ["The learned potential PET-MAD, first guess at the structure, which DFT may not use (12 atoms): 12 s on 4 vCPUs (AMD EPYC).", "Our DFT code, r²SCAN+rVV10 single point, 4 runs (12 atoms): from 23 s (128 k-points) to 55 s (3×3×3 k-mesh, spin-polarised) on 4 vCPUs (Intel Xeon), summing to 2.1 min.", "Our DFT code, r²SCAN+rVV10 relaxation (12 atoms, 4×4×4 k-mesh, 6 steps): 2.1 min on 4 vCPUs (Intel Xeon).", "Our DFT code, r²SCAN+rVV10 single point with band energies (12 atoms, 5×5×5 k-mesh, bands at 33 k-points): 14 s on 16 vCPUs (Intel Xeon).", "Our DFT code, r²SCAN+rVV10 single point with band energies, 2 runs (12 atoms, 5×5×5 k-mesh): 33 s (bands at 6 k-points) and 35 s (bands at 12 k-points) on 4 vCPUs (Intel Xeon).", "Our DFT code, r²SCAN+rVV10+SOC single point with band energies, 2 runs (12 atoms, 4×4×4 k-mesh): 83 s (bands at 9 k-points) and 3.9 min (with a search for the band edges over many further k-points) on 16 vCPUs (Intel Xeon).", "Together these used 1.8 vCPU-hours."]}}